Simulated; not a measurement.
{"material": "amorphous SiO₂/largely crystalline HfO₂ with an oxide layer of 50% B and 50% Sr", "family": "dipole layers between amorphous silica and largely crystalline hafnia", "design": {"dopant": "B", "codopant": "Sr", "share": 50}, "added_cations_1e14_per_cm2": {"B": 3.63, "Sr": 3.63}, "method": "Learned potentials made this structure. NEP89 quenched the two films, and PET-MAD relaxed them, and then, with every mass set to 25 u, melted the middle of the stack at 5000 K, held it at 3200 K for 4.5 ps, cooled it to 1400 K in 9 ps and then to 100 K, and relaxed it. r²SCAN at 500 eV (PAW, Γ point, dipole correction) then relaxed it for up to 12 steps, towards 0.12 eV/Å. Atoms tagged 0 stayed where the potentials put them, and those tagged 2 moved as one body. The undoped stacks' and crystalline oxides' values were calculated beforehand in the DFT code, with the same PAW files. A threshold shift is the vacuum step of a blank, which is the same stack with a layer of HfO₂, less this stack's.", "check_against_measurements": "This method missed its check: for six elements, differences between mean shifts were 0.32 V off, where 0.25 was allowed and predicting no change gives 0.44. That supports a large change's direction, and not its size. The other quantities are unchecked. No measured shift was compared for B. Measured with Sr alone, in other stacks: the most negative of five caps of unknown dose (Kirsch et al., Applied Physics Letters, 2008), whose shifts were 0.25 to 0.6 V in size (Sivasubramani et al., VLSI Symposium 2007).", "limits": "There is no silicon channel, gate metal or fixed charge, and the layer was put at the interface by hand. The potentials have no explicit long-range electrostatics. PET-MAD's energies favour large dipoles more than r²SCAN's do, so it probably exaggerates differences between layers. The slab's free faces can set its gap. The melt's height is fixed by an assumed volume for each oxide, which the added thickness mostly repeats.", "note": "This is one small glass. Its step scatters from glass to glass by 0.6 to 1.2 V, depending on the layer, so only the mean of many is a prediction. A state's shares are as the DFT code divides it among the atoms, and another division would give other shares.", "zero_of_the_shifts": "The blank only adds HfO₂ to HfO₂, which should shift nothing, yet its vacuum step lies 0.26 ± 0.05 V from that of the stack with no layer, for an unknown cause. So the zero of these shifts is unsure by about that much, and those from the blank were mostly more negative than the measured ones.", "threshold_shift_of_all_cells_V": {"mean": -0.779, "standard_error": 0.09, "cells": 127, "mean_from_the_stack_with_no_layer": -0.516}, "r2SCAN": {"vacuum_step_hafnia_less_silica_eV": -0.637, "slab_gap_eV": 4.284, "highest_filled_state_shares": {"O": 0.94, "Si": 0.04, "Hf": 0.0, "B": 0.0, "Sr": 0.01}, "lowest_empty_state_shares": {"O": 0.41, "Si": 0.01, "Hf": 0.57, "B": 0.01, "Sr": 0.0}, "threshold_shift_V": -0.745, "largest_force_left_eV_per_angstrom": 0.081, "dopants": {"B": {"effective_coordination_number": 2.91, "oxygen_bond_angstrom": 1.37, "share_of_its_oxygens_on_Si": 0.27, "share_of_its_oxygens_on_Hf": 0.64}, "Sr": {"effective_coordination_number": 5.24, "oxygen_bond_angstrom": 2.504, "share_of_its_oxygens_on_Si": 0.53, "share_of_its_oxygens_on_Hf": 0.53}}, "Si_O_Si_bridges": 43, "oxygens_on_one_Si": 10, "O_O_bonds": 0}, "structure_from_the_learned_potentials": {"cell_angstrom": [10.5, 10.5, 29.0], "elements": "O O O O O O O O Si O Si O O O Si O Si O O Si O Si O O Si Si Si O O O Si O O O Si O Si O O O Si O O O O O O O O Si Si Si Si O Si O O O O Si O O Si O Si O Si O O O Si Si Hf O O Hf Hf O O O O Hf O O O O O Hf O Hf O O O O Hf O O Hf O Hf O Hf O O O O O O Hf O O O O Hf Hf Hf O Hf O O Hf O O O Hf O Hf O O O Hf Hf O O Hf O Hf O O O Hf O Hf O O B O O B Sr O O B Sr Sr O Sr O O O B O", "tags": "001010101101101100101000000111100101010101101000101000101111001110101011212122221212212111121121211212122211222212112122112122122122112111121211111111111111111111", "positions_angstrom": [[5.346, 7.885, 5.621], [6.791, 5.822, 6.022], [6.12, 0.446, 10.262], [0.037, 2.566, 6.837], [6.54, 7.804, 9.844], [3.437, 4.273, 8.256], [0.867, 9.752, 10.868], [1.665, 0.792, 5.869], [4.17, 7.664, 11.46], [8.338, 1.934, 10.411], [1.586, 2.216, 6.631], [7.148, 6.821, 12.205], [10.184, 0.115, 14.995], [2.336, 8.826, 7.368], [7.666, 0.61, 9.727], [1.933, 3.405, 10.272], [7.77, 0.373, 6.47], [4.191, 5.452, 5.998], [7.239, 5.165, 10.018], [1.474, 7.513, 7.844], [4.911, 6.171, 11.177], [8.383, 5.905, 6.291], [7.542, 0.557, 8.065], [5.347, 9.317, 7.818], [9.937, 8.491, 6.081], [5.214, 8.133, 8.932], [2.143, 9.734, 6.006], [1.079, 5.587, 11.571], [5.264, 8.284, 12.538], [4.01, 8.245, 9.952], [8.792, 2.591, 11.885], [5.153, 6.782, 8.017], [8.458, 3.424, 8.157], [2.243, 3.792, 12.919], [2.932, 2.97, 9.071], [4.922, 1.746, 12.298], [5.375, 6.476, 6.42], [9.599, 9.324, 12.786], [8.534, 5.994, 7.916], [3.473, 0.071, 10.819], [9.028, 3.075, 6.659], [8.99, 1.335, 12.898], [9.91, 5.13, 9.786], [8.937, 9.77, 6.171], [2.172, 10.411, 13.126], [9.098, 7.178, 5.545], [3.725, 9.862, 5.565], [1.899, 6.135, 7.064], [7.748, 3.624, 12.418], [8.52, 4.809, 9.027], [9.846, 9.196, 11.149], [2.922, 4.879, 6.825], [5.168, 9.394, 6.189], [10.449, 7.977, 7.536], [9.073, 0.05, 13.81], [0.84, 8.941, 5.302], [9.865, 7.582, 10.896], [10.334, 3.18, 11.786], [8.677, 9.896, 10.268], [1.233, 3.944, 11.644], [6.382, 10.398, 5.756], [2.355, 1.893, 8.018], [2.308, 9.835, 11.663], [4.26, 2.307, 9.751], [4.728, 1.162, 10.833], [8.192, 1.866, 5.962], [2.491, 3.744, 14.547], [2.261, 3.598, 6.033], [1.427, 7.033, 9.395], [8.988, 4.465, 5.807], [0.306, 6.365, 10.377], [6.544, 6.438, 10.722], [3.884, 2.318, 23.273], [9.148, 7.785, 19.615], [2.595, 4.071, 23.643], [6.966, 9.283, 16.119], [1.219, 4.07, 22.173], [0.096, 9.32, 21.876], [7.876, 5.813, 21.682], [7.871, 9.315, 21.682], [6.701, 7.761, 14.35], [3.881, 9.318, 23.273], [9.891, 2.856, 16.759], [5.35, 5.819, 21.875], [5.035, 7.568, 23.694], [1.451, 2.175, 18.018], [2.623, 9.318, 21.69], [0.632, 1.378, 16.297], [0.979, 7.092, 16.251], [10.256, 7.752, 17.946], [1.656, 2.451, 15.071], [7.841, 7.567, 23.634], [6.928, 2.218, 17.919], [9.042, 0.537, 19.245], [1.218, 7.571, 22.174], [1.331, 7.463, 19.719], [2.59, 0.568, 23.644], [2.579, 9.263, 19.578], [4.231, 5.72, 18.318], [3.886, 5.818, 23.271], [6.597, 0.651, 20.06], [6.47, 4.07, 22.168], [5.598, 0.259, 16.275], [10.281, 7.571, 23.698], [5.037, 4.069, 23.695], [2.593, 7.571, 23.646], [9.694, 5.798, 18.072], [1.746, 4.068, 19.909], [9.129, 9.318, 23.265], [2.626, 5.822, 21.689], [0.099, 2.321, 21.877], [5.345, 9.32, 21.878], [6.856, 4.094, 20.074], [9.131, 2.319, 23.266], [5.469, 0.866, 18.225], [0.231, 3.948, 18.186], [5.032, 0.57, 23.697], [2.72, 2.048, 19.55], [7.839, 0.571, 23.63], [10.28, 0.569, 23.694], [8.083, 5.73, 19.532], [4.242, 2.491, 18.315], [7.842, 4.072, 23.643], [6.668, 7.501, 20.082], [6.462, 0.57, 22.165], [7.873, 2.327, 21.682], [7.964, 9.43, 19.565], [0.102, 5.821, 21.882], [10.284, 4.068, 23.696], [1.496, 0.492, 20.132], [1.216, 0.57, 22.172], [9.131, 5.817, 23.268], [9.348, 3.81, 19.588], [4.028, 3.408, 14.836], [6.465, 7.57, 22.164], [5.707, 5.626, 14.954], [2.7, 5.945, 19.513], [5.682, 7.649, 16.346], [3.892, 7.658, 19.909], [2.624, 2.316, 21.691], [5.391, 7.375, 18.487], [5.347, 2.32, 21.877], [8.0, 2.273, 19.573], [8.738, 8.767, 17.092], [7.687, 10.181, 14.5], [6.408, 7.651, 13.001], [1.146, 9.425, 17.87], [3.389, 8.836, 17.63], [2.325, 9.472, 17.07], [1.117, 8.625, 14.305], [1.742, 5.297, 17.58], [6.865, 6.014, 18.041], [1.575, 5.866, 16.322], [3.987, 0.905, 14.419], [5.549, 4.153, 17.019], [6.403, 9.338, 18.216], [5.546, 4.045, 12.925], [3.907, 0.29, 19.457], [2.732, 8.172, 12.031], [1.936, 5.172, 15.181], [5.972, 6.864, 15.236], [2.272, 10.275, 15.987]]}, "structure_after_r2SCAN": {"cell_angstrom": [10.5, 10.5, 29.0], "elements": "O O O O O O O O Si O Si O O O Si O Si O O Si O Si O O Si Si Si O O O Si O O O Si O Si O O O Si O O O O O O O O Si Si Si Si O Si O O O O Si O O Si O Si O Si O O O Si Si Hf O O Hf Hf O O O O Hf O O O O O Hf O Hf O O O O Hf O O Hf O Hf O Hf O O O O O O Hf O O O O Hf Hf Hf O Hf O O Hf O O O Hf O Hf O O O Hf Hf O O Hf O Hf O O O Hf O Hf O O B O O B Sr O O B Sr Sr O Sr O O O B O", "tags": "001010101101101100101000000111100101010101101000101000101111001110101011212122221212212111121121211212122211222212112122112122122122112111121211111111111111111111", "positions_angstrom": [[5.346, 7.885, 5.621], [6.791, 5.822, 6.022], [6.028, 0.358, 10.205], [0.037, 2.566, 6.837], [6.529, 7.781, 9.844], [3.437, 4.273, 8.256], [0.765, 9.639, 10.812], [1.665, 0.792, 5.869], [4.129, 7.588, 11.433], [8.26, 1.856, 10.411], [1.586, 2.216, 6.631], [7.125, 6.754, 12.168], [9.927, -0.148, 14.913], [2.336, 8.826, 7.368], [7.592, 0.551, 9.714], [1.853, 3.399, 10.198], [7.77, 0.373, 6.47], [4.191, 5.452, 5.998], [7.23, 5.137, 9.99], [1.474, 7.513, 7.844], [4.882, 6.112, 11.11], [8.383, 5.905, 6.291], [7.542, 0.557, 8.065], [5.347, 9.317, 7.818], [9.937, 8.491, 6.081], [5.214, 8.133, 8.932], [2.143, 9.734, 6.006], [1.018, 5.521, 11.568], [5.199, 8.157, 12.563], [4.01, 8.235, 9.946], [8.71, 2.506, 11.884], [5.153, 6.782, 8.017], [8.458, 3.424, 8.157], [2.205, 3.649, 12.81], [2.932, 2.97, 9.071], [4.872, 1.537, 12.315], [5.375, 6.476, 6.42], [9.401, 9.198, 12.678], [8.534, 5.994, 7.916], [3.345, 0.01, 10.802], [9.028, 3.075, 6.659], [8.835, 1.233, 12.898], [9.935, 5.067, 9.739], [8.937, 9.77, 6.171], [1.994, 10.218, 13.102], [9.098, 7.178, 5.545], [3.725, 9.862, 5.565], [1.899, 6.135, 7.064], [7.676, 3.568, 12.375], [8.52, 4.809, 9.027], [9.736, 9.099, 11.07], [2.922, 4.879, 6.825], [5.168, 9.394, 6.189], [10.449, 7.977, 7.536], [8.825, -0.123, 13.724], [0.84, 8.941, 5.302], [9.78, 7.488, 10.809], [10.264, 3.077, 11.764], [8.592, 9.815, 10.187], [1.149, 3.868, 11.59], [6.382, 10.398, 5.756], [2.355, 1.893, 8.018], [2.195, 9.712, 11.625], [4.21, 2.286, 9.818], [4.642, 1.051, 10.825], [8.192, 1.866, 5.962], [2.373, 3.537, 14.441], [2.261, 3.598, 6.033], [1.421, 7.007, 9.391], [8.988, 4.465, 5.807], [0.294, 6.313, 10.351], [6.515, 6.394, 10.692], [3.536, 1.887, 23.124], [8.83, 7.39, 19.503], [2.247, 3.64, 23.494], [6.724, 8.974, 16.002], [0.87, 3.639, 22.025], [-0.252, 8.889, 21.728], [7.528, 5.382, 21.534], [7.522, 8.884, 21.533], [6.62, 7.483, 14.347], [3.533, 8.887, 23.125], [9.649, 2.645, 16.5], [5.001, 5.388, 21.727], [4.687, 7.137, 23.546], [1.074, 1.79, 17.888], [2.274, 8.887, 21.542], [0.408, 1.188, 16.078], [0.663, 6.758, 16.115], [9.969, 7.372, 17.86], [1.499, 2.249, 14.896], [7.492, 7.136, 23.486], [6.57, 1.79, 17.788], [8.708, 0.146, 19.144], [0.87, 7.14, 22.026], [1.008, 7.054, 19.577], [2.242, 0.137, 23.496], [2.269, 8.87, 19.445], [3.916, 5.326, 18.167], [3.538, 5.387, 23.122], [6.252, 0.233, 19.918], [6.122, 3.638, 22.02], [5.314, -0.115, 16.144], [9.933, 7.14, 23.55], [4.689, 3.638, 23.547], [2.244, 7.14, 23.498], [9.37, 5.433, 17.954], [1.409, 3.662, 19.76], [8.781, 8.887, 23.117], [2.278, 5.391, 21.541], [-0.249, 1.889, 21.728], [4.997, 8.889, 21.73], [6.49, 3.685, 19.913], [8.783, 1.888, 23.118], [5.108, 0.442, 18.107], [-0.098, 3.61, 18.05], [4.684, 0.138, 23.549], [2.356, 1.635, 19.409], [7.491, 0.14, 23.482], [9.931, 0.138, 23.546], [7.738, 5.326, 19.382], [3.849, 2.046, 18.117], [7.494, 3.64, 23.495], [6.335, 7.07, 19.928], [6.114, 0.139, 22.017], [7.525, 1.896, 21.534], [7.648, 9.03, 19.426], [-0.246, 5.39, 21.733], [9.936, 3.636, 23.548], [1.147, 0.07, 19.97], [0.868, 0.139, 22.024], [8.783, 5.386, 23.12], [8.987, 3.398, 19.403], [3.892, 3.16, 14.759], [6.117, 7.139, 22.016], [5.555, 5.337, 14.802], [2.392, 5.542, 19.374], [5.393, 7.329, 16.214], [3.567, 7.256, 19.745], [2.276, 1.885, 21.543], [5.077, 6.988, 18.331], [4.998, 1.889, 21.729], [7.644, 1.861, 19.44], [8.456, 8.425, 17.009], [7.433, 9.957, 14.372], [6.35, 7.506, 12.994], [0.886, 8.998, 17.727], [3.16, 8.579, 17.488], [2.058, 9.182, 16.957], [0.878, 8.407, 14.245], [1.421, 4.957, 17.447], [6.549, 5.62, 17.872], [1.312, 5.567, 16.2], [3.81, 0.687, 14.38], [5.24, 3.746, 16.898], [6.096, 8.947, 18.076], [5.421, 3.84, 12.828], [3.581, -0.091, 19.405], [2.667, 8.056, 11.958], [1.819, 4.949, 15.074], [5.791, 6.557, 15.15], [1.991, 10.042, 15.912]]}, "run_times": ["melt and quench of 2 cells with the learned potential PET-MAD, 64 runs (162 atoms): 2,868 to 6,389 s each on 4 vCPUs (AMD EPYC).", "r²SCAN relaxation, 128 runs (162 atoms): 114 to 1,656 s each on 16 vCPUs (AMD EPYC, Intel Xeon).", "HSE06 single point, 4 runs (162 atoms): 556 to 766 s each on 16 vCPUs (AMD EPYC, Intel Xeon)."]}